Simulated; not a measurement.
{"title": "The residual resistivity of CuAl (space group C2/m) with vacancies on sites of Al, 12.0 for each 100 of all its sites, which is 24% of its Al sites", "composition, at.%": {"Al": 43.2, "Cu": 56.8}, "the perfect crystal": "CuAl (space group C2/m), C2/m (12)", "series": ["The residual resistivity of CuAl (space group C2/m) with vacancies on sites of Al", "The residual resistivity of CuAl (space group C2/m) with defects, about 12 for each 100 of all the crystal's sites", "The residual resistivity of aluminides with vacancies on sites of Al, about 12 for each 100 of all the crystal's sites"], "method": "The Kubo–Greenwood formula, summed by our own script on the levels and velocities of plane-wave PAW DFT in VASP 6.6.1, in r²SCAN, PBEsol and LDA, all on structures that PBEsol relaxed at 400 eV on 2×2×2 k-points. Each method has one self-consistent run on each cell, on 8 other inequivalent k-points, at 400 eV, with a Gaussian smearing of 0.1 eV and the PBE PAW datasets Al and Cu. The runs have no spin, and no moments were tried. A periodic cell conducts perfectly by itself, so each one's conductivity, as a mean over directions, was summed with an added scattering rate η of 0.1 to 0.5 eV (a Lorentzian's half width), and fitted to 1/(ρ + aη) + cη. The result is the cells' mean ρ, and the extrapolation is our own. The atoms are at rest, so it leaves out phonons, as well as grain boundaries, surfaces, spin–orbit coupling and localisation beyond the cell.", "structures found by": "Three supercells of different shapes each had 100 Al and 100 Cu sites. In each, 24 random Al atoms were taken out. Each cell was shaken and relaxed on the learned potential PET-MAD, and PBEsol then relaxed its atoms and its cell. The disorder is frozen in, and wasn't annealed. We didn't calculate whether the crystal would hold so much, or would hold it in this form, so a real film may instead have other defects, clusters or a second phase.", "our tests": "We compared about 680 of our results with about 3 defects for each 100 sites, in PBEsol, with the dilute limit by another method and program, which they needn't match exactly. In hosts with ample carriers, about 530 defects with no spin gave a median of 0.99 times that limit, with four fifths between 0.78 and 1.22 times, and all between 0.3 and 2.5. Another 70 weak scatterers, whose limit is under 5 µΩ·cm, gave 0.8 to 2.3 times, and 34 that were run with spin 0.2 to 1.9. In semimetals and other hosts with few carriers, 46 gave 0.1 to 3.3 times. That leaves out the cases that we call unresolved and ten whose guests lay in another place, and no larger amount was compared. The functionals share these errors, so their spread is no bound on them.", "lab check": "This method narrowly passed its lab check on crystals. r²SCAN (or PBEsol, for three with moments) was off by a factor of 1.32 on average, where our limit for passing is 1.35, against the measured residual resistivities of 21 crystals with 2 to 26% of vacancies or solutes. It gave 0.6 to 1.3 times the measured value, but 3.5 times for one nitride whose perfect crystal is unstable. It put in the right order all ten pairs that differ only in amount, and whose measured values differ by over 20%. None had interstitials or exchanged atoms, and none was of NiAl, TiN, Ru, Mo, Rh or Ir.", "doubts": ["Some of these results are doubtful; see the notes after them."], "results": {"r²SCAN": {"the residual resistivity, in µΩ·cm": 51.3, "the same from each cell alone, µΩ·cm": [38.7, 51.2, 64.1], "the same from η of 0.2 to 0.6 eV, µΩ·cm": 56.3, "states at the Fermi level, per eV and atom": 0.25, "the perfect crystal's states there": 0.17}, "PBEsol": {"the residual resistivity, in µΩ·cm": 47.8, "the same from each cell alone, µΩ·cm": [36.8, 46.6, 60.1], "the same from η of 0.2 to 0.6 eV, µΩ·cm": 52.4, "states at the Fermi level, per eV and atom": 0.27, "the perfect crystal's states there": 0.19}, "LDA": {"the residual resistivity, in µΩ·cm": 46.5, "the same from each cell alone, µΩ·cm": [36.2, 45.1, 58.3], "the same from η of 0.2 to 0.6 eV, µΩ·cm": 51.0, "states at the Fermi level, per eV and atom": 0.27, "the perfect crystal's states there": 0.19}}, "the methods' range, as % of their mean": 10, "the resistivity over the number of defects for each 100 of all the sites, µΩ·cm": {"r²SCAN": 4.3, "PBEsol": 4.0, "LDA": 3.9}, "each element's rough share of the states at the Fermi level within the atoms' spheres, in r²SCAN, %": {"Al": 21, "Cu": 79}, "the relaxed cells, in PBEsol": {"density, g/cm³": 5.91, "the perfect crystal's density, g/cm³": 5.52, "swelling over the perfect crystal with as many sites, % by volume (unsure by 0.5 points or more)": -13.4, "the largest principal strain of any cell against the perfect crystal, at equal volumes, % (unsure by up to 2 points)": 10.3, "rms move of the atoms from their sites, Å": 1.06, "shortest and typical distance from an atom of the first element to the nearest of the second, Å": {"Al–Al": [2.59, 2.72], "Al–Cu": [2.31, 2.44], "Cu–Cu": [2.33, 2.46]}}, "the first cell": {"vectors, Å": [[-2.085, 6.367, 10.148], [4.001, 12.1, -4.818], [-13.644, 1.88, -4.578]], "atoms, Å": [["Al", -3.78, 16.75, 3.66], ["Al", -4.73, 12.32, -1.11], ["Al", -7.5, 11.69, -2.2], ["Al", -7.25, 12.09, 0.69], ["Al", -0.46, 12.06, -3.84], ["Al", -8.63, 12.41, 3.45], ["Al", -12.71, 14.12, 1.94], ["Al", -2.71, 10.27, 4.07], ["Al", -11.43, 12.61, 4.43], ["Al", -4.32, 11.67, 1.65], ["Al", -2.24, 14.43, 3.8], ["Al", -5.85, 15.4, 2.62], ["Al", -11.1, 16.42, -0.92], ["Al", -5.23, 14.19, 5.22], ["Al", -2.82, 8.44, -2.26], ["Al", -7.69, 8.91, -2.51], ["Al", -1.6, 6.1, -1.57], ["Al", -7.47, 8.14, 0.4], ["Al", -0.56, 7.87, -3.68], ["Al", -8.21, 7.7, 4.16], ["Al", -11.74, 8.27, 2.45], ["Al", -4.05, 8.63, 1.58], ["Al", -10.68, 8.55, 5.38], ["Al", -5.17, 8.31, -1.03], ["Al", 1.32, 10.26, -0.53], ["Al", -1.33, 10.64, -1.24], ["Al", -7.7, 11.22, -6.9], ["Al", -10.43, 18.52, 0.61], ["Al", -10.75, 10.16, -1.62], ["Al", -5.39, 10.52, 4.46], ["Al", 0.12, 8.56, 1.46], ["Al", -3.03, 3.84, -2.53], ["Al", -7.69, 3.79, -2.3], ["Al", -2.49, 10.36, 7.07], ["Al", -11.77, 12.75, -2.47], ["Al", -5.93, 14.89, -1.77], ["Al", 0.4, 12.72, 3.62], ["Al", -6.43, 14.32, -4.47], ["Al", -10.08, 14.81, 3.18], ["Al", -10.26, 14.15, 0.45], ["Al", -6.72, 4.17, 1.52], ["Al", -3.84, 4.02, 2.37], ["Al", -6.92, 16.28, 0.38], ["Al", -4.92, 4.24, -0.66], ["Al", -5.34, 6.31, 2.54], ["Al", -12.06, 7.8, -2.65], ["Al", -5.46, 6.24, 5.22], ["Al", -11.62, 8.02, -5.34], ["Al", -5.58, 6.41, 8.01], ["Al", -5.71, 18.56, 2.98], ["Al", -2.76, 6.51, 8.28], ["Al", -3.15, 12.16, -4.24], ["Al", -2.55, 6.43, 4.86], ["Al", 0.19, 8.27, 4.39], ["Al", -6.38, 10.14, -4.53], ["Al", -12.11, 11.16, 1.95], ["Al", -3.85, 8.21, 6.45], ["Al", -9.99, 10.11, 3.25], ["Al", 0.99, 14.01, -0.66], ["Al", -1.56, 13.78, -1.83], ["Al", -12.18, 4.01, -2.7], ["Al", -1.29, 14.29, 0.99], ["Al", -14.7, 10.29, 4.75], ["Al", -9.16, 6.14, -2.76], ["Al", -0.9, 4.15, 1.9], ["Al", -6.45, 6.21, -2.45], ["Al", -12.82, 5.82, -0.55], ["Al", -13.1, 6.02, 2.18], ["Al", 0.02, 16.0, 3.21], ["Al", -10.15, 5.67, 2.99], ["Al", 2.77, 10.13, -3.87], ["Al", -10.3, 6.34, 0.42], ["Al", -10.02, 2.01, -2.25], ["Al", -8.98, 14.05, -5.86], ["Al", -5.63, 1.96, -2.01], ["Al", -8.95, 14.09, -2.96], ["Cu", -11.55, 16.35, 1.78], ["Cu", -9.27, 16.34, 0.99], ["Cu", -3.98, 10.18, -5.38], ["Cu", 0.1, 8.0, -1.04], ["Cu", -2.4, 16.36, 1.59], ["Cu", -7.76, 12.28, -4.66], ["Cu", -5.52, 12.36, -3.39], ["Cu", -2.47, 12.39, 0.04], ["Cu", -9.65, 12.33, -1.15], ["Cu", 2.15, 11.96, -2.27], ["Cu", -11.92, 12.43, -0.06], ["Cu", -9.77, 11.71, 1.24], ["Cu", -6.14, 12.82, 2.99], ["Cu", -13.72, 12.24, 3.47], ["Cu", -1.93, 12.37, 2.53], ["Cu", -5.74, 14.0, 0.59], ["Cu", -3.74, 14.15, 1.97], ["Cu", -0.25, 14.39, 5.38], ["Cu", -7.59, 14.59, 4.21], ["Cu", -10.12, 16.23, -3.68], ["Cu", -7.53, 7.56, -4.61], ["Cu", -5.29, 8.15, -3.46], ["Cu", -2.06, 8.26, 0.08], ["Cu", -9.56, 8.03, -1.19], ["Cu", 2.21, 8.12, -2.28], ["Cu", -11.83, 8.22, -0.2], ["Cu", -9.77, 8.71, 1.16], ["Cu", -6.3, 8.61, 2.86], ["Cu", -13.96, 8.04, 3.53], ["Cu", -1.87, 8.31, 2.86], ["Cu", -1.87, 10.0, -3.94], ["Cu", 0.46, 9.99, -2.77], ["Cu", -9.99, 11.84, -6.07], ["Cu", -3.65, 10.18, -0.42], ["Cu", -7.93, 18.33, 1.85], ["Cu", -5.9, 10.06, 0.6], ["Cu", -1.95, 10.32, 1.35], ["Cu", -0.35, 10.4, 3.12], ["Cu", -7.79, 10.12, 4.44], ["Cu", -9.84, 11.84, -3.58], ["Cu", -9.62, 11.28, 5.61], ["Cu", -5.38, 4.1, -3.26], ["Cu", -1.08, 2.22, 0.37], ["Cu", -10.14, 4.25, -1.13], ["Cu", -0.53, 10.3, 5.6], ["Cu", 0.01, 12.03, 0.91], ["Cu", 1.15, 14.2, 1.74], ["Cu", -7.92, 13.99, -0.65], ["Cu", -1.69, 12.34, 5.06], ["Cu", -3.89, 14.16, -2.92], ["Cu", -3.95, 12.48, 4.03], ["Cu", 0.67, 6.09, -2.69], ["Cu", -8.86, 9.9, -5.02], ["Cu", -3.96, 6.2, -2.43], ["Cu", -8.03, 14.24, 1.81], ["Cu", -7.61, 16.37, -3.71], ["Cu", -9.13, 4.2, 1.18], ["Cu", -5.75, 4.13, 3.89], ["Cu", -8.66, 16.08, -1.46], ["Cu", -2.47, 4.25, 0.05], ["Cu", -6.01, 6.24, 0.16], ["Cu", -3.64, 6.42, 0.08], ["Cu", -0.48, 6.18, 3.25], ["Cu", -7.92, 5.15, 4.26], ["Cu", -9.87, 8.19, -3.67], ["Cu", -9.8, 6.31, 5.36], ["Cu", -7.6, 6.46, 6.54], ["Cu", 1.78, 12.18, -4.78], ["Cu", -5.57, 12.12, -5.78], ["Cu", -13.91, 7.98, 1.08], ["Cu", -0.78, 6.33, 0.77], ["Cu", -11.35, 10.09, -4.16], ["Cu", -8.41, 10.21, -0.5], ["Cu", -2.78, 6.17, 2.31], ["Cu", -4.29, 10.34, -2.8], ["Cu", -4.18, 8.13, 4.01], ["Cu", -1.23, 8.14, 6.8], ["Cu", -12.33, 10.12, 4.09], ["Cu", -3.49, 2.11, -0.69], ["Cu", -7.94, 10.16, 1.99], ["Cu", -1.68, 14.21, -4.26], ["Cu", 0.89, 13.95, -3.08], ["Cu", -0.74, 2.05, 3.14], ["Cu", -3.58, 14.64, -0.46], ["Cu", -9.81, 4.03, -3.65], ["Cu", 0.04, 4.38, -0.53], ["Cu", -11.31, 5.88, -4.15], ["Cu", -8.15, 5.72, -0.6], ["Cu", -1.67, 4.14, 4.39], ["Cu", -7.03, 12.37, 5.4], ["Cu", 0.11, 16.34, 0.69], ["Cu", -1.89, 4.53, 6.93], ["Cu", -12.08, 6.46, 4.33], ["Cu", -1.65, 16.47, 4.93], ["Cu", -7.93, 6.35, 1.95], ["Cu", -9.5, 14.13, -8.51], ["Cu", -13.21, 8.45, 5.77], ["Cu", -4.03, 14.23, -5.41], ["Cu", -11.1, 14.14, -4.39], ["Cu", -6.29, 8.54, 5.76]]}, "notes_on_the_results": {"doubts": ["In the relaxation up to 72% of a cell's atoms on sites moved by over 0.6 Å, so the lattice has partly rebuilt itself, and the name says only how it began.", "A cell changed its shape by 10%, which a film's surroundings might not allow.", "A relaxation stopped early, with forces of up to 0.24 eV/Å and pressures of up to 0.5 GPa."]}, "run_times": ["relaxations with the learned potential PET-MAD, and not DFT, 4 runs (176 to 200 atoms): 27 to 1,584 s each on 4 vCPUs (AMD EPYC, Intel Xeon).", "PBEsol relaxation, in VASP, 9 runs (176 to 200 atoms): 1,139 to 5,773 s each on 32 vCPUs (AMD EPYC, Intel Xeon).", "r²SCAN single point with optical matrix elements, in VASP, 6 runs (176 to 200 atoms): 1,779 to 3,136 s each on 32 vCPUs (AMD EPYC, Intel Xeon).", "PBEsol single point with optical matrix elements, in VASP, 6 runs (176 to 200 atoms): 1,286 to 2,183 s each on 32 vCPUs (AMD EPYC, Intel Xeon).", "LDA single point with optical matrix elements, in VASP, 6 runs (176 to 200 atoms): 1,014 to 2,407 s each on 32 vCPUs (AMD EPYC, Intel Xeon)."]}